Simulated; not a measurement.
{"formula": "La2N2Se", "space_group": "C2/c", "property": "Bader charges", "method": {"name": "r²SCAN, with Bader's analysis of the density", "program": "our DFT code", "known_error": "In our tests on over 100 crystals, our DFT code's and VASP's mean charges of an element differed by 0.01 e in the median, and by about 0.3 e at most, in perchlorates, where our DFT code's match a calculation with all the electrons."}, "notes": ["A Bader charge is not an oxidation state: in a salt it's usually smaller, and in an alloy it also counts how the atoms share the space.", "Our own script averages the atoms' charges, and gives any maximum of the density on a bond between two like atoms of a non-metal or metalloid to those atoms."], "structure": {"cell": {"a": 14.236, "b": 4.257, "c": 6.76, "beta": 100.94}, "sites": [["La", "8f", 0.1474, 0.2162, 0.148], ["N", "8f", 0.2226, 0.3677, 0.5305], ["Se", "4e", 0, 0.7237, 0.25]], "relaxed_in": "r²SCAN", "starting_structure": "a calculated one from the Alexandria database"}, "values": {"mean_charges_e": {"La": 1.81, "N": -1.14, "Se": -1.34}, "mean_basin_volumes_Å3": {"La": 20.6, "N": 13.3, "Se": 32.8}}, "ground_state": {"method": "r²SCAN", "program": "our DFT code", "energy_above_hull_meV_per_atom": 0, "magnetic_order": "none"}, "notes_on_the_results": {"notes": ["The remaining notes are on the crystal's structure and ground state.", "At its size, the gap in r²SCAN is typically 20 to 40% too narrow, by our tests, and can be under half the real one."]}, "run_times": {"this_property": ["Our DFT code, r²SCAN single point with Bader charges (10 atoms, 200 k-points): 25 s on 4 vCPUs (AMD EPYC)."]}}